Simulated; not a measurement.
{"formula": "AcBiOSe2", "space_group": "P4/nmm", "property": "band gap", "method": {"name": "HSE06, without phonons or spin–orbit coupling, but for the values that name the coupling", "program": "dft", "known_error": "In our tests on 56 compounds of Tl, Pb or Bi, HSE06 without spin–orbit coupling missed the measured gap by 0.5 eV on average, and was usually too wide."}, "notes": ["HSE06's band edges were sought on its k-mesh, at points where the ground state's bands lie at or near their edges, and where its own levels pointed to a narrower gap. So a place that symmetry doesn't fix is usually taken from those bands, and is only rough.", "The change that spin–orbit coupling makes to the gap is from HSE06 made self-consistent with it.", "The gap with the coupling is the one to compare with measurement.", "In our tests on 16 gaps under 4 eV, HSE06 with the coupling was 0.2 eV narrower than measured on average, and it can be 1 eV narrower in an ionic crystal.", "Coordinates of k are in the reciprocal axes of the conventional cell.", "The remaining notes are on the crystal's structure and ground state.", "The ground state's two gaps alone don't show whether spin–orbit coupling has inverted the bands."], "caution": "Some of these results are doubtful; see the notes after them.", "structure": {"origin_choice": 2, "cell": {"a": 4.199, "c": 14.741}, "sites": [["Bi", "2c", 0.25, 0.25, 0.3719], ["Ac", "2c", 0.25, 0.25, 0.912], ["O", "2a", 0.75, 0.25, 0], ["Se", "2c", 0.25, 0.25, 0.1942], ["Se", "2c", 0.25, 0.25, 0.6032]], "relaxed_in": "r²SCAN+rVV10", "starting_structure": "a calculated one from the Alexandria database"}, "values": {"band_gap_eV": 1.03, "gap_type": "direct", "valence_top_at": "near k = (0.47, 0, 0)", "conduction_bottom_at": "near k = (0.47, 0, 0)", "least_direct_gap_eV": 1.03, "band_gap_with_spin_orbit_eV": 0.48, "least_direct_gap_with_spin_orbit_eV": 0.48}, "ground_state": {"method": "r²SCAN+rVV10", "program": "dft", "energy_above_hull_meV_per_atom": 0, "band_gap_eV": 0.81, "band_gap_with_spin_orbit_eV": 0.26, "magnetic_order": "none"}, "notes_on_the_results": {"notes": ["In so narrow a gap the coupling may have inverted the bands, which this calculation doesn't check."]}, "run_times": {"this_property": ["HSE06 single point with band energies, 2 runs (10 atoms, bands at 4 k-points): 25 s (36 k-points) and 46 s (98 k-points) on 32 vCPUs (Intel Xeon).", "HSE06+SOC single point with band energies, 4 runs (10 atoms, 36 k-points): from 11 min (bands at 1 k-point) to 21 min (bands at 7 k-points) on 32 vCPUs, summing to 66 min.", "Together these used 36 vCPU-hours."]}}